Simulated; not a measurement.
{"formula": "Sc2Mg3Ni2", "space_group": "Cmmm", "property": "orbital make-up of the electronic states", "method": {"name": "r²SCAN, with Löwdin's projections of the states", "program": "our DFT code", "known_error": "In our tests on 61 crystals, our DFT code and VASP agreed within 0.05 eV on a centre and 1 point on a share nine times in ten, but another choice of orbitals often changes a share by 10 to 60% of itself, and typically moves a centre by 0.1 eV, or by 0.3 for an early metal's d and 0.7 for a metal's p."}, "notes": ["Our DFT code projects the states on free atoms' orbitals, made orthogonal by Löwdin's method, and our own script averages over energy, so counts and shares are approximate.", "A shell's centre is the mean energy of the middle 80% of its filled states, over all its element's atoms, and its marks are the means around their 10% and 90% points. Its count includes its share of the bonds, so a formally empty shell has one too.", "Energies are from the Fermi level, and states are counted down to −12 eV, or −17 for Sc 3d. A shell may have gaps between its marks, so its centre is a mean and needn't be a level. Weight in a distant band can pull a mark far out, and the centre too.", "Densities of states are of both spins, and are converged to about 5%, except beside narrow peaks and in dips. Those at the Fermi level are averaged over about 0.1 eV, so beside a steep edge they take in its tail.", "The d shell of Sc is wide enough to take in part of the neighbours' states, so its weight in the filled states and at the Fermi level can be too high."], "caution": "Some of these results are doubtful; see the notes after them.", "values": {"filled_shells": {"Sc 3d": {"electrons_per_atom": 2.0, "centre_eV": -1.97, "lower_mark_eV": -3.6, "upper_mark_eV": -0.3}, "Ni 3d": {"electrons_per_atom": 8.9, "centre_eV": -2.07, "lower_mark_eV": -3.1, "upper_mark_eV": -1.1}}, "states_at_the_fermi_level_per_eV_per_atom": 0.5, "mean_states_per_eV_per_atom_in_ranges_from_the_fermi_level": {"−1.5 to 0 eV": 0.85, "−0.3 to 0 eV": 0.52, "0 to 0.3 eV": 0.56, "0 to 1.5 eV": 0.65}, "shares_at_the_fermi_level_percent": {"Sc 3d": 37, "Ni 3d": 19, "the rest": 44}, "states_at_the_fermi_level_per_eV_per_atom_of_its_element": {"Sc 3d": 0.65, "Ni 3d": 0.33}}, "structure": {"cell": {"a": 3.717, "b": 21.219, "c": 3.392}, "sites": [["Sc", "4i", 0, 0.1809, 0], ["Mg", "2a", 0, 0, 0], ["Mg", "4j", 0, 0.4146, 0.5], ["Ni", "4j", 0, 0.2869, 0.5]], "relaxed_in": "r²SCAN", "starting_structure": "a calculated one, made by putting other elements into a structure from the Materials Project or the Crystallography Open Database and relaxing it with the learned potential PET-OMat"}, "ground_state": {"method": "r²SCAN", "program": "our DFT code", "energy_above_hull_meV_per_atom": 0, "magnetic_order": "none"}, "notes_on_the_results": {"notes": ["Within 1.5 eV of the Fermi level the density of states, per eV and atom and averaged over about 0.1 eV, is highest (1.96) at the lower end of that range. Within 1.5 eV of the Fermi level it is lowest (0.47) at −0.60 eV.", "The rest of the states lies in shells that aren't named, such as most elements' outer s, or in no orbital, as between the atoms. At the Fermi level it is so large that the named shells are a poor description. Most metals' empty p shells aren't projected on, so their neighbours' counts and shares take in part of that weight."]}, "run_times": {"this_property": ["Our DFT code, r²SCAN single point with density of states (7 atoms, 1,100 k-points, 6,156-point k-mesh for the density of states): 42 s on 16 vCPUs (AMD EPYC)."]}}